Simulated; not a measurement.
{"formula": "Ba4SrCa8", "space_group": "R-3m", "property": "surface energy and work function", "of": {"face": "(1 0 -1 1)", "termination": "half a plane of Sr, with Ca at 0.44 Å beneath it as cut"}, "method": {"name": "r²SCAN on a slab", "program": "dft"}, "notes": ["The cut leaves half of one plane on each side, and a face that ends in a whole plane can have very different values.", "The cut breaks 12.2 Ba–Ca (4.00 to 4.67 Å), 5.2 Ca–Ca (3.96 to 4.03 Å), 3.5 Sr–Ca (4.02 to 4.10 Å), 2.6 Ba–Sr (4.64 Å) and 1.7 Ba–Ba (4.02 Å) bonds per nm², for the two new faces together.", "The slab is bare and stoichiometric. A learned potential (PET-OMat) chose its cut and starting positions, from which r²SCAN relaxed it."], "caution": "Some of these results are doubtful; see the notes after them.", "structure": {"cell": {"a": 6.541, "c": 52.419}, "sites": [["Ba", "6c", 0, 0, 0.1534], ["Ba", "6c", 0, 0, 0.3849], ["Sr", "3a", 0, 0, 0], ["Ca", "6c", 0, 0, 0.0781], ["Ca", "6c", 0, 0, 0.2322], ["Ca", "6c", 0, 0, 0.3068], ["Ca", "6c", 0, 0, 0.4611]], "relaxed_in": "r²SCAN", "starting_structure": "a calculated one from the Alexandria database", "slab": {"atoms": 52, "thickness_A": 11.3, "surface_cell": {"a": 13.08, "b": 17.88, "gamma": 100.5}}}, "values": {"surface_energy_J_per_m2": null, "work_function_eV": null}, "ground_state": {"method": "r²SCAN", "program": "dft", "energy_above_hull_meV_per_atom": 36, "magnetic_order": "none"}, "notes_on_the_results": {"notes": ["More than 3.5 Å below the face, neighbouring atoms move 0.6 Å against each other as the slab relaxes, so it may no longer be a piece of this crystal. So its figures are unreliable, and none is given as a value."], "on_the_method": {"known_error": "None applies, since it gives no value."}}, "run_times": {"this_property": ["The learned potential PET-OMat, first guess at the structure, which DFT may not use (13 atoms): 9 s on 4 vCPUs (Intel Xeon).", "The learned potential PET-OMat, screening and relaxations of candidate slabs, 3 runs (at most 112 atoms): from 33 s (1 face) to 4.0 min (17 faces) on 16 vCPUs, summing to 5.3 min.", "r²SCAN relaxation in a fixed cell, 5 runs (cell with vacuum): from 13 s (13 atoms, 36 k-points, 4 steps) to 6.5 min (52 atoms, 9 k-points, 8 steps) on 16 vCPUs (Intel Xeon), summing to 17 min.", "r²SCAN single point, 9 runs: from 11 s (13 atoms, 81 k-points, cell with vacuum) to 7.1 min (52 atoms, 20 k-points, cell with vacuum) on 16 vCPUs (Intel Xeon), summing to 21 min.", "Together these used 11 vCPU-hours.", "These runs were for 5 cuts of its faces together."]}}